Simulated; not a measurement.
{"material": "amorphous SiO₂/largely crystalline HfO₂ with an oxide layer of 50% Mo and 50% Ti", "family": "dipole layers between amorphous silica and largely crystalline hafnia", "design": {"dopant": "Mo", "codopant": "Ti", "share": 50}, "added_cations_1e14_per_cm2": {"Mo": 3.63, "Ti": 3.63}, "method": "Learned potentials made this structure. NEP89 quenched the two films, and PET-MAD relaxed them, and then, with every mass set to 25 u, melted the middle of the stack at 5000 K, held it at 3200 K for 4.5 ps, cooled it to 1400 K in 9 ps and then to 100 K, and relaxed it. r²SCAN at 500 eV (PAW, Γ point, dipole correction) then relaxed it for up to 12 steps, towards 0.12 eV/Å. Atoms tagged 0 stayed where the potentials put them, and those tagged 2 moved as one body. The undoped stacks' and crystalline oxides' values were calculated beforehand in the DFT code, with the same PAW files. A threshold shift is the vacuum step of a blank, which is the same stack with a layer of HfO₂, less this stack's.", "check_against_measurements": "This method missed its check: for six elements, differences between mean shifts were 0.32 V off, where 0.25 was allowed and predicting no change gives 0.44. That supports a large change's direction, and not its size. The other quantities are unchecked. No measured shift was compared for Mo. Measured with Ti alone, in other stacks: about +0.25 V for 1 nm of its oxide (Maeng et al., Applied Physics Letters 96, 082905, 2010).", "limits": "There is no silicon channel, gate metal or fixed charge, and the layer was put at the interface by hand. The potentials have no explicit long-range electrostatics. PET-MAD's energies favour large dipoles more than r²SCAN's do, so it probably exaggerates differences between layers. The slab's free faces can set its gap. The melt's height is fixed by an assumed volume for each oxide, which the added thickness mostly repeats.", "note": "This is one small glass. Its step scatters from glass to glass by 0.6 to 1.2 V, depending on the layer, so only the mean of many is a prediction. A state's shares are as the DFT code divides it among the atoms, and another division would give other shares.", "zero_of_the_shifts": "The blank only adds HfO₂ to HfO₂, which should shift nothing, yet its vacuum step lies 0.26 ± 0.05 V from that of the stack with no layer, for an unknown cause. So the zero of these shifts is unsure by about that much, and those from the blank were mostly more negative than the measured ones.", "threshold_shift_of_all_cells_V": {"mean": -0.268, "standard_error": 0.067, "cells": 127, "mean_from_the_stack_with_no_layer": -0.002}, "r2SCAN": {"vacuum_step_hafnia_less_silica_eV": 0.285, "slab_gap_eV": 1.533, "highest_filled_state_shares": {"O": 0.95, "Si": 0.0, "Hf": 0.05, "Mo": 0.0, "Ti": 0.0}, "lowest_empty_state_shares": {"O": 0.41, "Si": 0.01, "Hf": 0.0, "Mo": 0.57, "Ti": 0.01}, "threshold_shift_V": -1.856, "largest_force_left_eV_per_angstrom": 0.107, "dopants": {"Mo": {"effective_coordination_number": 3.63, "oxygen_bond_angstrom": 1.759, "share_of_its_oxygens_on_Si": 0.33, "share_of_its_oxygens_on_Hf": 0.2}, "Ti": {"effective_coordination_number": 4.63, "oxygen_bond_angstrom": 1.887, "share_of_its_oxygens_on_Si": 0.13, "share_of_its_oxygens_on_Hf": 0.67}}, "Si_O_Si_bridges": 44, "oxygens_on_one_Si": 8, "O_O_bonds": 0}, "structure_from_the_learned_potentials": {"cell_angstrom": [10.5, 10.5, 30.0], "elements": "O Si Si O O Si Si O O Si O O O O O O Si Si O O O O O Si O O O O O Si O O Si Si Si O O O O O Si O Si O O Si O Si O O O O O O Si Si Si O Si O Si O O O O O Si Si Si O O O O O O O Hf O O Hf Hf O Hf O Hf O O Hf O O O Hf O O Hf O Hf O O Hf O O O O Hf O O O Hf Hf O O O Hf O Hf O Hf O O O Hf O Hf O Hf O O O Hf O O Hf O O Hf O Hf O O O Hf O O O O Mo Ti O O O O Ti O O O Mo O O O O O O O Mo O Mo O O Ti O Ti", "tags": "0111011010010010000011001111000001011000110100110100011000110100110110001221211212112121121222211112112222122112222121112112211212111221221121221111111111111111111111111111", "positions_angstrom": [[3.617, 1.126, 7.436], [10.278, 1.813, 11.944], [6.911, 10.441, 11.245], [7.407, 0.53, 9.807], [2.63, 7.328, 5.61], [5.822, 2.978, 14.609], [2.542, 1.495, 11.395], [6.095, 4.151, 5.847], [4.94, 3.988, 15.555], [1.507, 3.139, 6.233], [9.418, 0.23, 6.064], [1.88, 8.275, 10.003], [2.141, 4.634, 5.994], [0.182, 6.115, 6.056], [5.896, 3.0, 10.325], [10.441, 2.784, 5.9], [6.279, 2.517, 6.037], [1.749, 6.162, 6.386], [7.219, 9.412, 6.915], [8.988, 1.961, 7.987], [1.933, 0.034, 11.537], [9.865, 0.79, 13.079], [2.459, 2.173, 5.336], [8.832, 9.543, 7.016], [5.156, 1.483, 14.863], [5.128, 7.274, 11.42], [8.996, 7.028, 11.252], [3.055, 8.449, 12.29], [9.32, 8.074, 6.62], [2.61, 7.685, 8.705], [4.846, 8.746, 6.377], [6.202, 2.205, 7.636], [6.778, 5.261, 6.837], [9.224, 8.374, 12.217], [9.443, 6.507, 6.992], [9.815, 1.393, 10.439], [5.428, 9.743, 11.286], [1.699, 2.822, 7.827], [9.465, 6.393, 8.623], [7.808, 2.2, 5.585], [1.769, 8.953, 11.463], [5.598, 3.45, 13.042], [3.26, 8.761, 6.153], [8.864, 4.709, 10.503], [5.09, 1.649, 5.32], [9.194, 1.832, 6.362], [2.741, 1.598, 9.827], [4.664, 8.612, 12.228], [9.324, 9.931, 8.515], [7.404, 2.861, 14.838], [3.969, 6.852, 9.019], [2.619, 8.9, 7.631], [6.53, 4.688, 8.337], [8.071, 9.423, 11.76], [5.525, 2.414, 11.812], [3.077, 2.262, 8.464], [6.088, 8.315, 7.283], [6.265, 6.781, 6.792], [8.488, 6.198, 9.916], [1.3, 2.418, 11.905], [3.602, 1.123, 5.806], [4.011, 1.802, 11.981], [8.343, 5.433, 6.493], [1.749, 6.509, 7.993], [6.891, 6.379, 9.918], [0.282, 8.692, 12.001], [5.746, 3.326, 8.714], [8.894, 0.862, 9.205], [5.434, 7.146, 9.836], [5.972, 8.356, 8.915], [3.092, 10.142, 5.303], [4.138, 3.494, 8.564], [6.618, 1.064, 19.124], [0.296, 7.865, 22.674], [0.345, 9.616, 24.628], [9.381, 9.582, 20.892], [1.711, 9.615, 23.154], [3.37, 6.179, 17.125], [9.544, 5.019, 18.657], [6.96, 2.608, 23.172], [0.046, 7.86, 20.548], [5.548, 0.863, 22.683], [0.076, 4.473, 20.493], [1.41, 2.616, 20.856], [9.551, 4.359, 24.264], [10.021, 9.979, 16.641], [8.403, 9.612, 24.694], [2.673, 9.564, 19.395], [1.451, 9.614, 21.054], [8.071, 4.358, 22.885], [4.199, 6.084, 20.719], [6.96, 6.109, 23.172], [3.146, 9.613, 24.688], [8.405, 6.112, 24.694], [1.71, 2.614, 23.151], [6.641, 9.611, 20.988], [5.26, 7.868, 20.574], [9.058, 0.696, 19.019], [4.087, 9.77, 16.475], [6.963, 9.61, 23.167], [9.378, 6.104, 20.931], [7.722, 5.327, 13.18], [5.59, 2.608, 24.644], [5.544, 4.358, 22.686], [1.709, 6.115, 23.153], [2.826, 7.865, 22.869], [1.437, 7.827, 19.088], [8.074, 7.86, 22.88], [9.55, 7.861, 24.264], [5.382, 4.311, 20.532], [9.363, 2.708, 20.52], [5.545, 7.854, 22.685], [8.404, 2.608, 24.697], [9.552, 0.862, 24.262], [5.59, 6.106, 24.644], [7.85, 9.495, 19.343], [0.294, 4.363, 22.672], [5.206, 0.922, 20.573], [3.624, 0.906, 19.05], [7.957, 0.143, 14.854], [0.347, 2.614, 24.629], [2.704, 2.721, 19.271], [1.419, 4.526, 18.86], [4.293, 4.362, 24.266], [5.589, 9.61, 24.635], [2.817, 6.192, 19.227], [4.138, 9.65, 20.836], [2.828, 0.862, 22.868], [2.721, 0.144, 14.337], [4.293, 7.861, 24.266], [6.969, 4.243, 19.133], [0.972, 0.255, 18.904], [10.449, 0.765, 20.587], [2.824, 4.367, 22.87], [0.346, 6.112, 24.63], [7.984, 6.15, 19.441], [0.299, 0.868, 22.672], [4.294, 0.861, 24.264], [9.363, 3.09, 12.607], [9.037, 2.689, 17.784], [8.076, 0.861, 22.877], [0.049, 3.935, 17.217], [3.147, 2.613, 24.68], [3.147, 6.115, 24.685], [8.648, 7.383, 16.184], [9.112, 7.872, 19.082], [4.28, 10.344, 14.896], [8.829, 1.657, 14.486], [9.025, 7.966, 13.763], [10.426, 5.752, 13.18], [1.854, 4.236, 15.911], [4.154, 2.647, 20.836], [10.268, 1.065, 17.523], [3.326, 6.034, 14.337], [6.64, 7.718, 19.135], [6.696, 6.044, 21.054], [9.117, 4.904, 12.361], [9.702, 4.976, 15.62], [3.901, 7.956, 19.034], [6.664, 1.278, 12.147], [6.696, 2.616, 21.06], [5.071, 8.995, 13.763], [7.379, 9.612, 17.356], [10.07, 2.022, 15.712], [3.389, 5.095, 15.737], [3.953, 4.287, 18.966], [9.833, 6.667, 15.054], [0.827, 7.238, 15.547], [1.217, 2.324, 17.721], [7.85, 2.486, 19.348], [1.465, 6.058, 20.97], [8.45, 9.338, 16.048]]}, "structure_after_r2SCAN": {"cell_angstrom": [10.5, 10.5, 30.0], "elements": "O Si Si O O Si Si O O Si O O O O O O Si Si O O O O O Si O O O O O Si O O Si Si Si O O O O O Si O Si O O Si O Si O O O O O O Si Si Si O Si O Si O O O O O Si Si Si O O O O O O O Hf O O Hf Hf O Hf O Hf O O Hf O O O Hf O O Hf O Hf O O Hf O O O O Hf O O O Hf Hf O O O Hf O Hf O Hf O O O Hf O Hf O Hf O O O Hf O O Hf O O Hf O Hf O O O Hf O O O O Mo Ti O O O O Ti O O O Mo O O O O O O O Mo O Mo O O Ti O Ti", "tags": "0111011010010010000011001111000001011000110100110100011000110100110110001221211212112121121222211112112222122112222121112112211212111221221121221111111111111111111111111111", "positions_angstrom": [[3.617, 1.126, 7.436], [10.358, 1.823, 11.896], [6.969, 10.353, 11.254], [7.446, 0.478, 9.82], [2.63, 7.328, 5.61], [6.146, 2.832, 14.593], [2.631, 1.482, 11.394], [6.095, 4.151, 5.847], [5.337, 3.814, 15.606], [1.507, 3.139, 6.233], [9.418, 0.23, 6.064], [1.945, 8.295, 10.021], [2.141, 4.634, 5.994], [0.182, 6.115, 6.056], [5.943, 2.976, 10.31], [10.441, 2.784, 5.9], [6.279, 2.517, 6.037], [1.749, 6.162, 6.386], [7.219, 9.412, 6.915], [8.988, 1.961, 7.987], [2.064, 0.014, 11.61], [9.991, 0.786, 13.031], [2.459, 2.173, 5.336], [8.832, 9.543, 7.016], [5.482, 1.336, 14.812], [5.136, 7.18, 11.404], [9.042, 6.96, 11.299], [3.123, 8.398, 12.33], [9.32, 8.074, 6.62], [2.61, 7.685, 8.705], [4.846, 8.746, 6.377], [6.202, 2.205, 7.636], [6.778, 5.261, 6.837], [9.303, 8.319, 12.284], [9.443, 6.507, 6.992], [9.883, 1.367, 10.404], [5.488, 9.645, 11.284], [1.699, 2.822, 7.827], [9.465, 6.393, 8.623], [7.808, 2.2, 5.585], [1.849, 8.939, 11.504], [5.825, 3.367, 13.06], [3.26, 8.761, 6.153], [8.821, 4.688, 10.471], [5.09, 1.649, 5.32], [9.194, 1.832, 6.362], [2.797, 1.545, 9.814], [4.735, 8.515, 12.243], [9.324, 9.931, 8.515], [7.734, 2.732, 14.782], [3.969, 6.852, 9.019], [2.619, 8.9, 7.631], [6.53, 4.688, 8.337], [8.142, 9.357, 11.794], [5.624, 2.377, 11.81], [3.077, 2.262, 8.464], [6.088, 8.315, 7.283], [6.265, 6.781, 6.792], [8.504, 6.186, 9.924], [1.383, 2.414, 11.853], [3.602, 1.123, 5.806], [4.085, 1.843, 11.974], [8.343, 5.433, 6.493], [1.749, 6.509, 7.993], [6.92, 6.406, 9.894], [0.342, 8.674, 11.972], [5.746, 3.326, 8.714], [8.913, 0.856, 9.209], [5.441, 7.13, 9.822], [5.972, 8.356, 8.915], [3.092, 10.142, 5.303], [4.138, 3.494, 8.564], [7.033, 0.595, 19.138], [0.722, 7.384, 22.69], [0.771, 9.135, 24.645], [9.803, 9.105, 20.901], [2.137, 9.133, 23.17], [3.65, 5.852, 17.15], [9.979, 4.579, 18.641], [7.386, 2.126, 23.189], [0.467, 7.385, 20.572], [5.974, 0.381, 22.7], [0.498, 3.991, 20.512], [1.843, 2.133, 20.861], [9.978, 3.877, 24.281], [10.408, 9.696, 16.512], [8.83, 9.131, 24.71], [3.104, 9.1, 19.43], [1.867, 9.153, 21.066], [8.497, 3.876, 22.902], [4.625, 5.608, 20.751], [7.386, 5.627, 23.188], [3.572, 9.131, 24.704], [8.832, 5.63, 24.71], [2.137, 2.132, 23.167], [7.068, 9.138, 20.992], [5.697, 7.395, 20.594], [9.478, 0.241, 19.058], [4.587, 9.593, 16.523], [7.389, 9.128, 23.184], [9.799, 5.614, 20.941], [7.874, 5.274, 13.279], [6.016, 2.126, 24.661], [5.97, 3.876, 22.702], [2.136, 5.633, 23.17], [3.252, 7.384, 22.886], [1.859, 7.367, 19.12], [8.5, 7.378, 22.897], [9.976, 7.379, 24.28], [5.812, 3.853, 20.544], [9.797, 2.24, 20.556], [5.972, 7.372, 22.702], [8.83, 2.126, 24.714], [9.978, 0.38, 24.279], [6.016, 5.625, 24.661], [8.294, 9.011, 19.363], [0.72, 3.882, 22.689], [5.631, 0.445, 20.594], [4.048, 0.436, 19.075], [8.214, -0.027, 14.94], [0.773, 2.132, 24.646], [3.143, 2.263, 19.282], [1.846, 4.041, 18.882], [4.719, 3.88, 24.282], [6.015, 9.129, 24.651], [3.228, 5.726, 19.284], [4.56, 9.18, 20.866], [3.254, 0.381, 22.884], [3.029, -0.022, 14.513], [4.719, 7.38, 24.282], [7.404, 3.762, 19.153], [1.389, -0.188, 18.91], [10.877, 0.299, 20.617], [3.25, 3.885, 22.886], [0.772, 5.63, 24.647], [8.418, 5.674, 19.447], [0.725, 0.386, 22.688], [4.72, 0.379, 24.281], [9.473, 3.115, 12.463], [9.502, 2.237, 17.838], [8.503, 0.379, 22.894], [0.473, 3.522, 17.191], [3.573, 2.132, 24.697], [3.573, 5.634, 24.702], [9.028, 7.1, 16.17], [9.551, 7.395, 19.091], [4.626, 10.189, 14.947], [9.114, 1.464, 14.603], [9.202, 7.888, 13.825], [10.584, 5.69, 13.089], [2.264, 3.831, 15.882], [4.586, 2.19, 20.831], [10.703, 0.671, 17.569], [3.605, 5.752, 14.338], [7.073, 7.254, 19.136], [7.119, 5.576, 21.056], [9.192, 4.908, 12.32], [10.233, 4.763, 15.643], [4.327, 7.486, 19.073], [6.71, 1.195, 12.125], [7.13, 2.133, 21.073], [5.265, 8.827, 13.744], [7.831, 9.21, 17.362], [10.453, 1.846, 15.707], [3.722, 4.813, 15.741], [4.388, 3.844, 18.961], [10.203, 6.429, 15.021], [1.173, 7.13, 15.397], [1.663, 1.885, 17.677], [8.265, 1.998, 19.398], [1.886, 5.581, 20.981], [8.817, 9.052, 15.981]]}, "run_times": ["melt and quench of 2 cells with the learned potential PET-MAD, 64 runs (172 atoms): 2,129 to 6,232 s each on 4 vCPUs (AMD EPYC, Intel Xeon).", "r²SCAN relaxation, 128 runs (172 atoms): 163 to 1,168 s each on 16 vCPUs (AMD EPYC, Intel Xeon).", "HSE06 single point, 4 runs (172 atoms): 788 to 1,011 s each on 16 vCPUs (AMD EPYC)."]}